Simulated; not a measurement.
{"formula": "Ti3Co4As4", "space_group": "Pm", "property": "altermagnetism and spin splitting", "method": {"name": "r²SCAN", "program": "dft", "known_error": "Its classing of a given order agreed with a second analysis for all 137 antiferromagnets in our tests, so it is as sure as the calculated order and structure."}, "notes": ["The remaining notes are on the crystal's structure and ground state.", "r²SCAN puts the magnetic metals Cr, Fe and Co too low in energy beside many of their compounds, so one that has been made can seem unstable, most of all where that element is among its competing phases.", "r²SCAN can give a metal moments that are too large, or that the real one lacks, and can choose the wrong order."], "caution": "The crystal's structure or ground state is in some doubt; see the notes after the results.", "values": {"is_altermagnet": false, "largest_spin_moment_within_a_sphere_μB": 1.07}, "structure": {"cell": {"a": 6.088, "b": 3.731, "c": 6.932, "beta": 90.67}, "sites": [["Ti", "1a", 0, 0, 0], ["Ti", "1a", 0.4902, 0, 0.8664], ["Ti", "1b", 0.5387, 0.5, 0.4869], ["Co", "1a", 0.3994, 0, 0.2397], ["Co", "1a", 0.8716, 0, 0.6308], ["Co", "1b", 0.1807, 0.5, 0.7421], ["Co", "1b", 0.6696, 0.5, 0.1235], ["As", "1a", 0.2393, 0, 0.5456], ["As", "1a", 0.7802, 0, 0.3093], ["As", "1b", 0.2822, 0.5, 0.0769], ["As", "1b", 0.7875, 0.5, 0.8035]], "relaxed_in": "r²SCAN", "starting_structure": "a calculated one from the Open Quantum Materials Database"}, "ground_state": {"method": "r²SCAN", "program": "dft", "energy_above_hull_meV_per_atom": 134, "magnetic_order": "antiferromagnetic", "kind_of_order_is_decided_in_this_method": false}, "notes_on_the_results": {"notes": ["In the calculated order, spins are parallel out to 3.73 Å, and opposed in all of the Co1–Co2 pairs at 3.93 Å and in none of the Co3–Co4 pairs at 3.96 Å. An element's sites are numbered as they come in the structure. The real crystal's pattern can be another.", "It isn't an altermagnet, since a translation takes one spin's atoms to the other's, which makes the two spins' bands the same at every k-point. None of the orders that were searched is one.", "The remaining notes are on the crystal's structure and ground state.", "The magnetic order is undecided, since the lowest states are too close to rank with confidence."]}}